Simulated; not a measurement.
{"formula": "CaFe2Si4O12", "space_group": "C2", "property": "effective masses", "method": {"name": "r²SCAN+U without spin–orbit coupling or phonons, as the bare bands' conductivity masses, averaged over each edge's carriers at 300 K", "program": "The DFT code and BoltzTraP2 26.3.1"}, "notes": ["A carrier's mass is the harmonic mean over directions.", "The distance to the next band is the least at one k-point, among the states within 0.1 eV of the edge.", "The moments are held in their order, which a real crystal may have lost at 300 K. Another order, even of nearly the same energy, can halve or double a heavy mass.", "Values are capped at 50 mₑ. A heavier mass is only rough, and the interpolation's noise can make it far too light.", "These masses can depend strongly on the U, and with the same U two codes differed by a quarter in one of our tests. Real carriers in such a crystal may hop as small polarons, which are left out.", "The remaining notes are on the crystal's structure and ground state.", "In our tests on oxides, the gap in r²SCAN with a U missed measured ones by 0.5 eV on average, and was about as often too wide as too narrow.", "r²SCAN+U can choose the wrong magnetic order, or give one to a crystal that really has none."], "caution": "Some of these results are doubtful; see the notes after them.", "structure": {"cell": {"a": 9.658, "b": 8.837, "c": 5.289, "beta": 107.18}, "sites": [["Ca", "2a", 0, -0.001, 0], ["Fe", "2a", 0, 0.5827, 0], ["Fe", "2b", 0, 0.7873, 0.5], ["Si", "4c", 0.2086, 0.2862, 0.0128], ["Si", "4c", 0.2093, 0.1079, 0.5212], ["O", "4c", 0.1142, 0.7794, 0.8913], ["O", "4c", 0.1155, 0.6247, 0.3808], ["O", "4c", 0.1357, 0.9442, 0.4399], ["O", "4c", 0.1453, 0.1783, 0.7508], ["O", "4c", 0.149, 0.4541, 0.9584], ["O", "4c", 0.1499, 0.2014, 0.2384]], "relaxed_in": "r²SCAN+U (U = 2.5 eV on Fe)", "starting_structure": "a calculated one from the Materials Project"}, "values": {"electron_mass_mₑ": "over 50", "electron_masses_by_direction_mₑ": {"along c": 24, "along b": "over 50", "normal to the bc plane": "over 50"}, "electron_density_of_states_mass_mₑ": 24, "effective_density_of_conduction_states_at_300_K_per_cm3": 3e+21, "distance_to_the_next_conduction_band_of_its_spin_eV": 0.01, "hole_mass_mₑ": 5.3, "hole_masses_by_direction_mₑ": {"along b": 3.9, "at 4° from [10−1]": 4.6, "at 28° from the normal to the ab plane": 12}, "hole_density_of_states_mass_mₑ": 5.6, "effective_density_of_valence_states_at_300_K_per_cm3": 3.4e+20, "distance_to_the_next_valence_band_of_its_spin_eV": 0.01}, "ground_state": {"method": "r²SCAN+U", "program": "dft", "energy_above_hull_meV_per_atom": 21, "magnetic_order": "antiferromagnetic"}, "notes_on_the_results": {"notes": ["Electrons: 24.0 mₑ along c, 870 along b and 1400 normal to the bc plane, with a harmonic mean of 69. Their density-of-states mass, with all bands and valleys, is 24.4 mₑ. At the edge's own wavevector, the next band of its spin lies 0.05 eV higher. Among the states within 0.1 eV of the edge, that vertical distance falls to about 0.01 eV.", "The magnetic cell is twice as large as the crystal's primitive cell. That folds the bands, so the next band can be the same one, brought from another wavevector."], "on_the_method": {"known_error": "We have no test on magnets or on bands as narrow as its electrons' and holes', whose masses depend strongly on the functional and the U, and whose real carriers often hop as small polarons."}}, "run_times": {"this_property": ["r²SCAN+U single point with band energies, 5 runs (38 atoms, 90 k-points, spin-polarised): from 62 s (bands at 48 k-points) to 5.4 min (bands at 320 k-points) on 16 vCPUs (AMD EPYC), summing to 19 min.", "BoltzTraP2, band interpolation and Boltzmann transport (38 atoms, 24 bands, 447 irreducible k-points): 9 s on 4 vCPUs (Intel Xeon).", "Together these used 5.1 vCPU-hours."]}}